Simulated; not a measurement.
{"formula": "LaBiCu2O2S2", "space_group": "P4mm", "property": "point defect", "of": {"defect": "Zr on La's site"}, "method": {"name": "r²SCAN supercell at one k-point, searched from several starting structures in PBEsol, relaxed in VASP, given its energies by single points in our DFT code, corrected for its size, and set against HSE06's band edges", "program": "VASP 6.6.1 for the supercells' structures, with our DFT code for their energies, our DFT code for the band edges and the permittivity, and pydefect 0.10.1 for the correction", "known_error": "Twenty donors' levels were 0.15 eV from measured ones on average, but the seven deeper than 0.1 eV were 0.4 off and the worst 1.4; formation energies were 0.5 eV off for Schottky and Frenkel pairs, nearly all in halides, and a like calculation of neutral oxygen vacancies was 0.8 eV off. All those tests but the oxygen vacancies' had VASP's energies for the supercells, and not our DFT code's. The cells weren't relaxed again in our DFT code, which would usually change the energies only slightly."}, "notes": ["Charges from +1 to −1 were calculated, in a supercell of 64 atoms whose images lie 11.1 Å apart. There, at one mean-value k-point, away from Γ, VASP relaxed eight defect structures with PBEsol, and then, with r²SCAN, the best at each charge that the defect held. A relaxation stops, often at its first step in the second functional, once it is predicted to gain under 4 meV more in the first or 8 meV in the second, and that gain is counted. One that runs out of steps may have up to 50 meV left. The size correction (after Kumagai and Oba) uses a static permittivity of 22 to 44 by axis.", "O₂ is taken as no richer than at 1000 K and 1 bar, and all else is at 0 K.", "Only the nearest neighbours are listed, so longer bonds may be left out.", "The remaining notes are on the crystal's structure and ground state.", "r²SCAN binds monovalent Cu in oxides too weakly against divalent Cu and the metal, by about 0.1 eV for each Cu atom in our test against measurement. So it makes Cu₂O unstable against CuO and Cu, though the real one is stable.", "The ground state's two gaps alone don't show whether spin–orbit coupling has inverted the bands.", "r²SCAN puts Cu's and Ag's filled d levels too high, so such a compound's gap is typically 0.6 to 1.1 eV too narrow, and can close.", "With spin–orbit coupling a gap in r²SCAN is usually too narrow, unless the bands are inverted, so it needn't be nearer the real one than the gap without."], "caution": "Some of these results are doubtful; see the notes after them.", "values": {"host_band_gap_eV": 1.42, "stable_charges": [1, 0], "transition_levels": [{"charges": "+1/0", "above_valence_band_eV": 1.42, "below_conduction_band_eV": 0.0, "kind": "shallow donor"}], "formation_energy_with_fermi_level_at_valence_band_top_eV": {"+1": 0.94, "0": 2.36}, "formation_energy_with_fermi_level_in_mid_gap_eV": 1.65, "growth_for_these_energies": {"favours_the_defect": "most", "chemical_potentials_from_elements_at_0_K_eV": {"Zr": -6.78, "La": -6.09}, "in_equilibrium_with": ["elemental Cu", "solid BiCuOS from OQMD", "solid LaCuOS from the Materials Project", "solid BiCuS₂ from the Materials Project", "solid La₂O₂(SO₄) from the Materials Project", "solid La₂Zr₂O₇ from the Materials Project"]}}, "structure": {"cell": {"a": 3.924, "c": 8.579}, "sites": [["La", "1a", 0, 0, 0], ["Bi", "1b", 0.5, 0.5, 0.2965], ["Cu", "2c", 0.5, 0, 0.6567], ["O", "2c", 0.5, 0, 0.1614], ["S", "1a", 0, 0, 0.5071], ["S", "1b", 0.5, 0.5, 0.8286]], "relaxed_in": "r²SCAN", "starting_structure": "a calculated one from the Open Quantum Materials Database"}, "ground_state": {"method": "r²SCAN", "program": "our DFT code", "energy_above_hull_meV_per_atom": 2, "magnetic_order": "none"}, "notes_on_the_results": {"notes": ["Aligned by the mean electrostatic potential, HSE06's valence-band top lies 0.66 eV below r²SCAN's, and its conduction-band bottom 0.01 eV above r²SCAN's, whose gap is 0.75 eV with the supercell's settings. These values leave out spin–orbit coupling, which narrows the ground state's gap by 0.22 eV. Unless it is said below, a deep level stays put while those edges move, so its depth changes by that edge's shift.", "The formation energies and levels are from single points in our DFT code with r²SCAN, at the same k-point, on the structures that VASP relaxed: the perfect cell's and the defect's at charges of +1 and −1. The elements' energies are our DFT code's too, as the chemical potentials are. The structures, the spins, the orbitals that decide which states count and the band masses are VASP's. So are r²SCAN's own gap and band edges above.", "The level (+1/0) is shallow: no deeper state of its electron was found by a search that began in PBEsol, and a hydrogen-like model with a calculated band mass of 0.3 free-electron masses binds it by under 0.01 eV.", "At a charge of +1, it has 4 O at 2.05 Å and 4 S at 3.25 to 3.32 Å, where La had 4 O at 2.40 Å and 4 S at 3.14 Å, and lies 0.4 Å off the site.", "These energies put the crystal 2 meV per atom above its competing phases of other formulas, which is within the functional's error, so it is taken as level with them, which narrows the chemical potentials' range or fixes them.", "Where Zr has a partly filled d or f shell, its levels are less sure, since r²SCAN misplaces such a shell. At a charge of −1 the extra electrons spread widely from each of the search's usual starting structures that settled in PBEsol, whose conduction band lies too low. So two distorted starting structures were relaxed again at a k-point where that band lies 0.79 eV higher. The lowest structure that kept those electrons localised was relaxed in r²SCAN at the usual k-point, and kept them there too.", "With the Fermi level at the valence-band top, the formation energy is 5.08 eV at a charge of −1. By these runs that charge is never stable, and in a larger cell the defect may not keep it."]}, "run_times": {"this_property": ["Our DFT code, r²SCAN single point, 2 runs (8 atoms): 11 s (64 k-points) and 16 s (294 k-points) on 4 vCPUs (Intel Xeon).", "Our DFT code, HSE06 single point (8 atoms, 128 k-points): 41 s on 16 vCPUs (Intel Xeon).", "Our DFT code, r²SCAN single point with band energies (8 atoms, 128 k-points, bands at 4 k-points): 11 s on 4 vCPUs (Intel Xeon).", "Our DFT code, r²SCAN DFPT Γ-point phonons, permittivity and Born charges with their ground state (8 atoms, 294 k-points, further k-points of its own for the field's response): 53 s on 16 vCPUs (AMD EPYC).", "pydefect, finite-size charge corrections, 9 runs: 2 to 3 s each on 4 vCPUs, summing to 20 s.", "Our DFT code, r²SCAN single point, 3 runs (64 atoms, 1 k-point): from 29 s (charged cell) to 2.2 min on 4 vCPUs (Intel Xeon), summing to 4.0 min.", "Its runs, timed or not, include those on the perfect crystal, and any on an element, but not those behind its hull of competing phases."]}}